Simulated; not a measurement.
{"formula": "Cu2ZnSiTe3S", "space_group": "Cm", "property": "point defect", "of": {"defect": "P on Si's site"}, "method": {"name": "HSE06 supercell at one k-point, with the atoms held where r²SCAN left them after a search in PBEsol, and corrected for its size", "program": "VASP 6.6.1, with our DFT code for the band gap and the permittivities, our DFT code for the step to the valence-band top, and pydefect 0.10.1 for the correction", "known_error": "Twenty donors' levels were 0.13 eV from measured ones on average, but the eight deeper than 0.1 eV were 0.3 off and the worst 1.2. Any check of this hybrid's levels against measurement, here or in the notes, used r²SCAN's step from the supercell's highest filled level to the valence-band top. None was repeated with the hybrid's own step, which is used here. That step is calculated in our DFT code, and is taken to be the same in VASP."}, "notes": ["Charges from +1 to −1 were calculated, in a supercell of 48 atoms whose images lie 10.8 Å apart. There, at one mean-value k-point, away from Γ, VASP relaxed eleven defect structures with PBEsol, and then, with r²SCAN, the best at each charge that the defect held. A relaxation stops, often at its first step in the second functional, once it is predicted to gain under 4 meV more in the first or 8 meV in the second, and that gain is counted. One that runs out of steps may have up to 50 meV left. The size correction (after Kumagai and Oba) uses a static permittivity of 11.8 to 12.3 by axis.", "Only the nearest neighbours are listed, so longer bonds may be left out.", "The remaining notes are on the crystal's structure and ground state.", "r²SCAN puts Cu's and Ag's filled d levels too high, so such a compound's gap is typically 0.6 to 1.1 eV too narrow, and can close."], "caution": "Some of these results are doubtful; see the notes after them.", "structure": {"cell": {"a": 8.15, "b": 8.236, "c": 7.008, "beta": 124.71}, "sites": [["Cu", "4b", 0, 0.2234, 0], ["Zn", "2a", 0.4683, 0, 0.4627], ["Si", "2a", 0.0046, 0, 0.4626], ["Te", "2a", 0.6222, 0, 0.2084], ["Te", "4b", 0.12, 0.2422, 0.7334], ["S", "2a", 0.1074, 0, 0.2331]], "relaxed_in": "r²SCAN", "starting_structure": "a calculated one from the Open Quantum Materials Database"}, "values": {"host_band_gap_eV": 1.11, "stable_charges": [1, 0, -1], "transition_levels": [{"charges": "+1/0", "above_valence_band_eV": 0.52, "below_conduction_band_eV": 0.59}, {"charges": "0/-1", "above_valence_band_eV": 0.68, "below_conduction_band_eV": 0.42}]}, "ground_state": {"method": "r²SCAN", "program": "our DFT code", "energy_above_hull_meV_per_atom": 48, "magnetic_order": "none"}, "notes_on_the_results": {"notes": ["VASP then ran HSE06 on three of the defect's structures and on the perfect cell, with the atoms held. Those are the states that were stable in r²SCAN or might become so, and the hybrid hasn't tested any other charge. The valence-band top is the perfect cell's highest level, moved by HSE06's own step from its k-point to the true top, and the gap of 1.1 eV is HSE06's by our DFT code. These values leave out spin–orbit coupling, which narrows the ground state's gap by 0.06 eV. The step from the perfect cell's highest filled level to the valence-band top is 0.37 eV, by two HSE06 runs in our DFT code on r²SCAN's structures: the perfect supercell at its one k-point, and the crystal's own cell on a k-mesh. Having only one k-point shifts that level, usually downwards through the exact exchange, and counting the step from it cancels that error.", "As the Fermi level rises through the gap, the defect's charge goes from +1 to 0, then −1. (+1/0) lies 0.52 eV above the valence-band top and 0.59 eV below the conduction-band bottom. (0/−1) lies 0.68 eV above the valence-band top and 0.42 eV below the conduction-band bottom.", "Counting from the valence-band top, the study from r²SCAN's energies, in the same gap, has (+1/0) at 0.49 eV; (0/−1) at 0.75 eV.", "At a charge of +1, it has 1 S at 2.18 Å and 3 Te at 2.54 to 2.60 Å, where Si had 1 S at 2.20 Å and 3 Te at 2.54 to 2.56 Å. At a charge of 0, with one unpaired electron and 61% of the atoms' spin on one S, two Te and one P, it has 1 S at 2.42 Å and 3 Te at 2.57 to 2.65 Å, where Si had 1 S at 2.20 Å and 3 Te at 2.54 to 2.56 Å. At a charge of −1, it has 3 Te at 2.60 to 2.71 Å and 1 S at 2.62 Å, where Si had 1 S at 2.20 Å and 3 Te at 2.54 to 2.56 Å.", "Not every starting structure settled in the search for a distortion that traps an electron at a charge of +1, so a lower state at a charge of 0 may have been missed.", "The charge 0 is stable by only 0.08 eV, which is within this method's error, so it may not be stable at all."]}, "run_times": {"this_property": ["Our DFT code, r²SCAN single point (8 atoms, 60 k-points): 8 s on 4 vCPUs (Intel Xeon 6975P-C).", "Our DFT code, HSE06 single point with band energies (8 atoms, 75 k-points, bands at 3 k-points): 1.8 min on 16 vCPUs (AMD EPYC).", "Our DFT code, r²SCAN single point with band energies (8 atoms, 100 k-points, bands at 4 k-points): 17 s on 4 vCPUs (Intel Xeon Platinum 8488C).", "Our DFT code, r²SCAN DFPT Γ-point phonons, permittivity and Born charges with their ground state (8 atoms, 200 k-points, further k-points of its own for the field's response): 2.2 min on 16 vCPUs (AMD EPYC).", "pydefect, finite-size charge corrections, 12 runs: 2 s each on 4 vCPUs, summing to 24 s.", "Our DFT code, HSE06 single point of the perfect supercell for the step to the valence-band top (48 atoms, 1 k-point): 46 s on 16 vCPUs (Intel Xeon).", "Our DFT code, HSE06 single point with band edges for the step to the valence-band top (8 atoms, 125 k-points): 1.9 min on 16 vCPUs (Intel Xeon).", "Its runs, timed or not, include those on the perfect crystal, and the semilocal search for the defect's structures."]}}